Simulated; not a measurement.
{"formula": "Mg2PtSi2", "space_group": "C2/m", "property": "relaxed structure and formation energy", "method": {"name": "r²SCAN", "program": "dft", "known_error": "On alloys and other crystals with few anions or none in our tests, it missed measured formation enthalpies by 0.05 eV per atom and volumes by 1.5% on average. Its competing phases and elements may have used any of our builds. Put on one zero, their energies agreed within 0.13 meV per atom in nine of ten, but about one magnetic run in fifty ended in another state."}, "notes": ["A learned potential took the relaxation's first steps, and DFT finished it. No distortion of lower symmetry was looked for, except any that an order of spins or orbitals brings, so the crystal may be unstable against one.", "The values with spin–orbit coupling rest on a further run, with no atom moved. All the others leave it out.", "The hull is built from a list of measured and predicted phases of these elements, in the same method. Most of those were relaxed by a learned potential and then loosely by DFT, which in a few left the potential's cell as it was.", "In our tests the cohesive energies of 22 transition metals missed by 0.4 eV per atom on average, and a compound carries its elements' errors in proportion.", "The states at the Fermi level are averaged over about 0.1 eV.", "A label such as Mg1 counts that element's sites, in the structure's order.", "The formation energy is relative to hcp Mg, fcc Pt and diamond Si.", "Our list of phases has no other structure of this formula, so none was compared."], "structure": {"cell": {"a": 9.516, "b": 4.115, "c": 9.715, "beta": 115.96}, "sites": [["Mg", "4i", 0.0037, 0, 0.3197], ["Mg", "4i", 0.1923, 0, 0.1101], ["Pt", "4i", 0.2757, 0, 0.6602], ["Si", "4i", 0.3605, 0, 0.4468], ["Si", "4i", 0.4782, 0, 0.1105]], "relaxed_in": "r²SCAN", "before_relaxation": {"source": "a calculated one from the Open Quantum Materials Database", "space_group": "C2/m", "cell": {"a": 9.514, "b": 4.134, "c": 9.774, "beta": 115.57}, "sites": [["Mg", "4i", 0.0022, 0, 0.3181], ["Mg", "4i", 0.1925, 0, 0.1108], ["Pt", "4i", 0.2771, 0, 0.6622], ["Si", "4i", 0.3602, 0, 0.4475], ["Si", "4i", 0.4765, 0, 0.1095]]}}, "values": {"formation_energy_eV_per_atom": -0.526, "energy_above_hull_meV_per_atom": 9, "cohesive_energy_eV_per_atom": 4.21, "band_gap_eV": 0.0, "states_at_fermi_level_per_eV_per_atom": 0.25, "unenhanced_sommerfeld_coefficient_mJ_per_K2_per_mol_of_atoms": 0.59, "density_g_per_cm3": 5.82, "volume_Å3_per_atom": 17.1, "magnetic_order": "none", "formation_energy_with_spin_orbit_eV_per_atom": -0.52, "band_gap_with_spin_orbit_eV": 0.0, "states_at_fermi_level_with_spin_orbit_per_eV_per_atom": 0.25, "dimensions_of_bonding": 3, "is_polar": false, "nearest_neighbours_Å": {"Si–Si": 2.36, "Pt–Si": 2.41, "Mg–Si": 2.72, "Mg–Pt": 2.75}, "neighbours": {"Mg1": "4 Pt (1 at 2.75, 2 at 2.88 and 1 at 3.19 Å), 7 Si at 2.83 to 3.06 Å and 4 Mg (1 at 3.25, 2 at 3.45 and 1 at 3.54 Å)", "Mg2": "6 Si (1 at 2.72, 4 at 2.90 and 1 at 2.95 Å), 2 Pt at 2.95 Å and 6 Mg at 3.25 to 3.47 Å", "Pt": "4 Si (2 at 2.41, 1 at 2.42 and 1 at 2.53 Å) and 6 Mg at 2.75 to 3.19 Å", "Si1": "1 Si at 2.39 Å, 3 Pt (2 at 2.41 and 1 at 2.53 Å) and 6 Mg at 2.91 to 3.06 Å", "Si2": "1 Si at 2.36 Å, 1 Pt at 2.42 Å (Si–Si–Pt 111°) and 7 Mg (1 at 2.72, 2 at 2.83 and 4 at 2.90 Å)"}, "shortest_distances_of_other_pairs_Å": {"Pt–Pt": 3.58}, "lowest_mixture_of_other_formulas": [{"formula": "Mg3Pt2Si2", "space_group": "Pbcm", "share_of_atoms": 0.7, "formation_energy_eV_per_atom": -0.721, "structure_is_by_analogy": true}, {"formula": "Mg2Si", "space_group": "Fm-3m", "share_of_atoms": 0.15, "formation_energy_eV_per_atom": -0.204, "structure_is_from": "the Materials Project"}, {"formula": "Si", "share_of_atoms": 0.15}], "energy_above_that_mixture_meV_per_atom": 9}, "notes_on_the_results": {"notes": ["The relaxed crystal is itself among the listed phases, one from OQMD.", "No moments survive from a start with parallel spins."]}, "run_times": {"relaxation_and_ground_state": ["The learned potential PET-MAD, first guess at the structure, which DFT may not use (10 atoms): 13 s on 4 vCPUs (AMD EPYC).", "r²SCAN single point, 2 runs (10 atoms): 8 s (240 k-points, light settings) and 15 s (64 k-points, spin-polarised) on 4 vCPUs (AMD EPYC).", "r²SCAN single point, 2 runs (10 atoms): 7 s (240 k-points, spin-polarised, light settings) and 8 s (540 k-points) on 16 vCPUs (AMD EPYC).", "r²SCAN relaxation, 2 runs (10 atoms): 10 s (240 k-points, 6 steps) and 15 s (540 k-points, 5 steps) on 16 vCPUs (AMD EPYC).", "r²SCAN single point with band energies (10 atoms, 288 k-points, bands at 432 k-points): 13 s on 16 vCPUs (AMD EPYC).", "r²SCAN single point with density of states (10 atoms, 135 k-points, 1,080-point k-mesh for the density of states): 12 s on 16 vCPUs (AMD EPYC).", "r²SCAN+SOC single point with density of states (10 atoms, 135 k-points, 1,080-point k-mesh for the density of states): 24 s on 16 vCPUs (AMD EPYC).", "Together these used 26 vCPU-minutes."]}}